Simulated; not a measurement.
{"formula": "La2CoMnO6", "space_group": "P2_1/c", "property": "Bader charges", "method": {"name": "r²SCAN+U (U = 2.3 eV on Co and 1.7 eV on Mn), with Bader's analysis of the density", "program": "our DFT code", "known_error": "In our tests on over 100 crystals, our DFT code's and VASP's mean charges of an element differed by 0.01 e in the median, and by about 0.3 e at most, in perchlorates, where our DFT code's match a calculation with all the electrons."}, "notes": ["A Bader charge is not an oxidation state: in a salt it's usually smaller, and in an alloy it also counts how the atoms share the space.", "Our own script averages the atoms' charges, and gives any maximum of the density on a bond between two like atoms of a non-metal or metalloid to those atoms.", "The remaining notes are on the crystal's structure and ground state.", "In our tests on oxides, the gap in r²SCAN with a U missed measured ones by 0.5 eV on average, and was about as often too wide as too narrow.", "r²SCAN+U can choose the wrong magnetic order, or give one to a crystal that really has none."], "structure": {"cell": {"a": 5.521, "b": 5.518, "c": 9.559, "beta": 125.54}, "sites": [["La", "4e", 0.2443, 0.0294, 0.7502], ["Co", "2a", 0, 0, 0], ["Mn", "2d", 0.5, 0, 0.5], ["O", "4e", 0.1948, 0.2133, 0.4629], ["O", "4e", 0.2508, 0.7299, 0.4617], ["O", "4e", 0.3298, 0.0107, 0.2595]], "relaxed_in": "r²SCAN+U (U = 2.3 eV on Co and 1.7 eV on Mn)", "starting_structure": "a calculated one from the Materials Project"}, "values": {"mean_charges_e": {"La": 2.16, "Co": 1.42, "Mn": 1.97, "O": -1.28}, "mean_basin_volumes_Å3": {"La": 17.3, "Co": 8.3, "Mn": 6.6, "O": 11.5}}, "ground_state": {"method": "r²SCAN+U", "program": "our DFT code", "energy_above_hull_meV_per_atom": 0, "magnetic_order": "ferromagnetic"}, "run_times": {"this_property": ["Our DFT code, r²SCAN+U single point with Bader charges (20 atoms, 200 k-points, spin-polarised): 39 s on 16 vCPUs (AMD EPYC)."]}}